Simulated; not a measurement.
{"formula": "Cs2WF6", "space_group": "P-3m1", "property": "refractive index and optical absorption", "method": {"name": "r²SCAN+U by independent particles, moved to HSE06's gap, without excitons, local fields, phonons or spin–orbit coupling", "program": "dft", "known_error": "We have no test on magnets, and in our tests on 54 other crystals with direct gaps over 1.2 eV, it missed the refractive index measured below the gap by 3% on average."}, "notes": ["In a magnet one shift for all transitions is crude, and those within an ion's own shell, which colour many such crystals, are missing. If p, d or f levels of W form a band edge, spin–orbit coupling mixes them, which can brighten a weak or forbidden transition, though not one that parity forbids.", "Spin–orbit coupling, which is left out, may change the gap and this spectrum.", "The onsets share the error of HSE06's gap. In our one test on a magnet of a 4d or 5d metal HSE06's gap was about 2 eV wider than the measured one, and in 44 magnetic insulators of 3d metals it missed by 0.7 eV on average.", "The remaining notes are on the crystal's structure and ground state.", "The gap in r²SCAN+U may be too narrow, but a U on Mo or W can also open a gap in a crystal that is really a metal.", "The magnetic orders were compared without spin–orbit coupling, which is strong on W, and can change which is lowest.", "r²SCAN+U can choose the wrong magnetic order, or give one to a crystal that really has none."], "caution": "Some of these results are doubtful; see the notes after them.", "structure": {"cell": {"a": 6.288, "c": 5.029}, "sites": [["Cs", "2d", "1/3", "2/3", 0.2978], ["W", "1a", 0, 0, 0], ["F", "6i", 0.15, 0.85, 0.7765]], "relaxed_in": "r²SCAN+U (U = 3 eV on W)", "starting_structure": "a calculated one, made by putting other elements into a structure from the Materials Project or the Crystallography Open Database and relaxing it with the learned potential PET-OMat"}, "values": {"refractive_index_at_long_wavelengths": 1.59, "electronic_permittivity": 2.52, "refractive_index_at_589_nm": 1.61, "refractive_index_at_589_nm_by_polarisation": {"across c": 1.62, "along c": 1.59}, "birefringence_at_long_wavelengths": 0.023, "birefringence_at_589_nm": 0.032, "abbe_number": null, "onset_of_direct_absorption_at_1_per_μm_eV": 5.97, "onset_above_band_gap_eV": 3.95, "onset_of_direct_absorption_at_10_per_μm_eV": 6.38, "direct_absorption_at_589_nm_per_μm": 0.14, "efficiency_of_an_ideal_solar_cell_0.5_μm_thick_by_direct_absorption_percent": 0.8}, "ground_state": {"method": "r²SCAN+U", "program": "dft", "energy_above_hull_meV_per_atom": 0, "magnetic_order": "ferromagnetic", "kind_of_order_is_decided_in_this_method": false}, "notes_on_the_results": {"notes": ["Every transition is moved down by 0.25 eV, which makes the least direct gap 2.07 eV, as in HSE06. The band gap in HSE06 is 2.02 eV, and without phonons nothing is absorbed between the two.", "The transition across r²SCAN+U's least direct gap, at M, is forbidden or nearly so: its Kane energy 2|p|²/m is under 0.01 eV. No transition at that point up to 3.0 eV higher has a mean Kane energy of 1 eV.", "Direct absorption that is under 1 per μm, but can still matter in a thick piece, begins at the least direct gap of 2.07 eV.", "The polarisations' onsets lie close together: their spread, from where one reaches 1 per μm to where all do, is 0.02 eV.", "Up to 9 eV, the mean ε₂, smoothed by 0.1 eV, has peaks of 1.4 at 6.5 eV, 1.3 at 7.3 eV and 1.7 at 8.4 eV.", "Light of 589 nm lies above the direct gap, so the index there is the real part of a complex one, which we haven't tested and which can change fast with the wavelength. The mean index rises by 0.0075 from 656 to 486 nm, for an Abbe number of 80.7, which doesn't count, since the crystal absorbs at or near those wavelengths.", "Sunlight (AM1.5G) offers 14.2 mA/cm² above the band gap of 2.02 eV, of which a film 500 nm thick on a mirror, with no reflection at its front, absorbs 0.5. With only the radiative loss of a perfect absorber with that gap, a film's efficiency would be 0.8%.", "The remaining notes are on the crystal's structure and ground state.", "The lowest calculated mixture of competing phases rests on the fitted energy of W, with which that metal's compounds are usually off by 0.1 eV for each of its atoms, and seldom by over 0.3. Alloys and other metal-rich compounds of W are left out in r²SCAN+U, and one of them might lower the mixture.", "The magnetic order is undecided, since the lowest states are too close to rank with confidence."]}, "run_times": {"this_property": ["HSE06 single point, 2 runs (9 atoms, 48 k-points, spin-polarised): 12 to 17 s each on 16 vCPUs (AMD EPYC).", "PBEsol+U single point, 2 runs (9 atoms, 18 k-points, spin-polarised): 3 to 6 s each on 4 vCPUs (AMD EPYC).", "PBEsol+U search for the lowest filling of the orbitals (9 atoms, 18 k-points, spin-polarised, light settings): 7 s on 4 vCPUs (AMD EPYC).", "r²SCAN+U single point with independent-particle optics (9 atoms, 252 k-points, 63-point k-mesh for the optics, 78 bands, k·p interpolation between the k-points, spin-polarised): 27 s on 4 vCPUs (AMD EPYC).", "r²SCAN+U single point with independent-particle optics (9 atoms, 252 k-points, 1 k-point for the optics, 20 empty bands, spin-polarised): 18 s on 4 vCPUs (AMD EPYC).", "Together these used 12 vCPU-minutes."]}}